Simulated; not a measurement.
{"formula": "CaGa2As2", "space_group": "R-3m", "property": "surface energy and band edges", "of": {"face": "(1 0 -1 4)", "termination": "Ga, with CaAs2 at 0.59 Å beneath it as cut"}, "method": {"name": "r²SCAN on a slab, with HSE06 for the band edges that are marked so", "program": "dft", "known_error": "In our tests on ten faces, ionisation energies were on average 0.4 eV off in HSE06 and 0.8 in r²SCAN, and up to 1.1 and 1.7 too low (MgO), and seven faces' affinities 0.3 and 0.4 eV off on average, and up to 0.9 and 1.2; the surface energy is untested."}, "notes": ["The cut breaks 5.3 Ca–As (3.00 Å) and 5.3 Ga–As (2.52 Å) bonds per nm², for the two new faces together.", "The slab is bare and stoichiometric. A learned potential (PET-OMat) chose its cut and starting positions, from which r²SCAN relaxed it, with its middle held. A reconstruction may have been missed."], "caution": "The crystal's structure or ground state is in some doubt; see the notes after the results.", "structure": {"cell": {"a": 3.987, "c": 24.966}, "sites": [["Ca", "3a", 0, 0, 0], ["Ga", "6c", 0, 0, 0.4513], ["As", "6c", 0, 0, 0.2564]], "relaxed_in": "r²SCAN", "starting_structure": "a calculated one from the Materials Project", "slab": {"atoms": 35, "thickness_A": 21.2, "surface_cell": {"a": 3.99, "b": 9.51, "gamma": 90.0}}}, "values": {"surface_energy_J_per_m2": 0.52, "ionisation_energy_eV": 3.14, "electron_affinity_eV": 2.96, "ionisation_energy_hse06_eV": 3.2, "electron_affinity_hse06_eV": 2.8, "gap_at_face_eV": 0.18, "tensile_surface_stress_averaged_over_directions_N_per_m": 0.4, "outer_atoms_move_out_from_slab_middle_A": {"Ga": -0.54}}, "ground_state": {"method": "r²SCAN", "program": "dft", "energy_above_hull_meV_per_atom": 0, "magnetic_order": "none"}, "notes_on_the_results": {"notes": ["The remaining notes are on the crystal's structure and ground state.", "In r²SCAN, a gap as narrow as this crystal's is often half the real one, or less."]}, "run_times": {"this_property": ["The learned potential PET-OMat, first guess at the structure, which DFT may not use (5 atoms): 7 s on 4 vCPUs (Intel Xeon).", "The learned potential PET-OMat, screening and relaxations of candidate slabs, 3 runs (at most 128 atoms): from 38 s (1 face) to 2.4 min (12 faces) on 16 vCPUs, summing to 3.8 min.", "r²SCAN relaxation in a fixed cell (25 atoms, 18 k-points, cell with vacuum, 5 steps): 5.2 min on 4 vCPUs (AMD EPYC 7571).", "r²SCAN relaxation in a fixed cell, 7 runs (cell with vacuum): from 28 s (35 atoms, 18 k-points, 5 steps) to 2.4 min (70 atoms, 9 k-points, 6 steps) on 16 vCPUs, summing to 8.5 min.", "r²SCAN single point, 7 runs: from 20 s (5 atoms, 352 k-points) to 65 s (25 atoms, 24 k-points, cell with vacuum) on 4 vCPUs, summing to 4.2 min.", "r²SCAN single point, 12 runs (cell with vacuum): from 16 s (35 atoms, 24 k-points) to 1.9 min (35 atoms, 98 k-points) on 16 vCPUs (AMD EPYC), summing to 11 min.", "r²SCAN single point with band energies, 4 runs (cell with vacuum): from 43 s (35 atoms, 24 k-points, bands at 21 k-points) to 4.4 min (70 atoms, 16 k-points, bands at 20 k-points) on 16 vCPUs, summing to 11 min.", "r²SCAN single point with band energies, 2 runs (5 atoms, bands at 1 k-point): 6 s (200 k-points) and 7 s (196 k-points) on 4 vCPUs (AMD EPYC).", "HSE06 single point with band energies, 2 runs (5 atoms, 196 k-points, bands at 3 k-points): 15 to 46 s each on 16 vCPUs.", "HSE06 single point (25 atoms, 10 k-points, cell with vacuum): 8.8 min on 16 vCPUs (AMD EPYC).", "HSE06 single point, 3 runs (50 atoms, 6 k-points, cell with vacuum): 39 to 48 min each on 32 vCPUs (AMD EPYC), summing to 2.2 h.", "Together these used 82 vCPU-hours.", "These runs were for 5 cuts of its faces together."]}}